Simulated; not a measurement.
{"formula": "C26H20B2Cl2N4O4", "space_group": "P-1", "property": "orbital make-up of the electronic states", "method": {"name": "r²SCAN+rVV10, with Löwdin's projections of the states", "program": "our DFT code", "known_error": "In our tests on 61 crystals, our DFT code and VASP agreed within 0.05 eV on a centre and 1 point on a share nine times in ten, but another choice of orbitals often changes a share by 10 to 60% of itself, and typically moves a centre by 0.1 eV, or by 0.3 for an early metal's d and 0.7 for a metal's p."}, "notes": ["Our DFT code projects the states on free atoms' orbitals, made orthogonal by Löwdin's method, and our own script averages over energy, so counts and shares are approximate.", "A shell's centre is the mean energy of the middle 80% of its filled states, over all its element's atoms, and its marks are the means around their 10% and 90% points. Its count includes its share of the bonds, so a formally empty shell has one too.", "What a shell has below the lowest energy that is counted, as in the 2s bands of N, O and F, is left out, so its count can be short.", "Energies are from the valence-band top, and states are counted down to −12 eV. A shell may have gaps between its marks, so its centre is a mean and needn't be a level. Weight in a distant band can pull a mark far out, and the centre too.", "The shares of the highest filled and the lowest empty state are means over any states that are degenerate with them. Those within 0.3 eV can differ, since a flatter band nearby can outweigh that state.", "The rest of the states lies in shells that aren't named, such as most elements' outer s, or in no orbital, as between the atoms."], "caution": "The crystal's structure or ground state is in some doubt; see the notes after the results.", "structure": {"cell": {"a": 6.608, "b": 9.403, "c": 10.296, "alpha": 111.38, "beta": 92.48, "gamma": 98.26}, "sites": [["C", "2i", 0.0163, 0.1978, 0.1339], ["C", "2i", 0.0407, 0.7252, 0.734], ["C", "2i", 0.0794, 0.0272, 0.5579], ["C", "2i", 0.0875, 0.7752, 0.3229], ["C", "2i", 0.1025, 0.6412, 0.204], ["C", "2i", 0.1263, 0.8399, 0.9816], ["C", "2i", 0.2344, 0.6853, 0.7147], ["C", "2i", 0.2492, 0.8316, 0.4387], ["C", "2i", 0.2701, 0.5703, 0.1981], ["C", "2i", 0.3237, 0.8026, 0.9678], ["C", "2i", 0.3737, 0.7247, 0.8323], ["C", "2i", 0.4199, 0.7537, 0.4286], ["C", "2i", 0.4302, 0.6279, 0.311], ["H", "2i", 0.021, 0.4005, 0.8806], ["H", "2i", 0.0821, 0.8996, 0.0852], ["H", "2i", 0.1683, 0.1682, 0.121], ["H", "2i", 0.2745, 0.6255, 0.6102], ["H", "2i", 0.2841, 0.4691, 0.1067], ["H", "2i", 0.2569, 0.1954, 0.8297], ["H", "2i", 0.4374, 0.4298, 0.6983], ["H", "2i", 0.4468, 0.019, 0.7003], ["H", "2i", 0.4611, 0.2022, 0.484], ["H", "2i", 0.5263, 0.6958, 0.8178], ["B", "2i", 0.4824, 0.8473, 0.0998], ["O", "2i", 0.3483, 0.2234, 0.9163], ["O", "2i", 0.4421, 0.9528, 0.2236], ["N", "2i", 0.072, 0.1521, 0.6733], ["N", "2i", 0.2415, 0.9552, 0.5532], ["Cl", "2i", 0.1384, 0.3248, 0.4119]], "relaxed_in": "r²SCAN+rVV10", "starting_structure": "a measured one from the Crystallography Open Database"}, "values": {"filled_shells": {"C 2p": {"electrons_per_atom": 2.8, "centre_eV": -4.68, "lower_mark_eV": -9.5, "upper_mark_eV": -0.7}, "H 1s": {"electrons_per_atom": 0.6, "centre_eV": -5.7, "lower_mark_eV": -9.4, "upper_mark_eV": -2.7}, "B 2p": {"electrons_per_atom": 1.3, "centre_eV": -4.32, "lower_mark_eV": -7.7, "upper_mark_eV": -2.0}, "O 2p": {"electrons_per_atom": 4.9, "centre_eV": -3.65, "lower_mark_eV": -7.7, "upper_mark_eV": -1.5}, "N 2p": {"electrons_per_atom": 3.5, "centre_eV": -4.35, "lower_mark_eV": -9.7, "upper_mark_eV": -1.0}, "Cl 3p": {"electrons_per_atom": 5.1, "centre_eV": -2.99, "lower_mark_eV": -6.2, "upper_mark_eV": -1.2}}, "shares_within_0.3_eV_of_the_valence_band_top_percent": {"C 2p": 75, "Cl 3p": 15, "N 2p": 6, "O 2p": 3, "the rest": 1}, "shares_within_0.3_eV_of_the_conduction_band_bottom_percent": {"C 2p": 52, "N 2p": 44, "O 2p": 1, "the rest": 2}, "shares_of_the_highest_filled_state_percent": {"C 2p": 76, "N 2p": 11, "Cl 3p": 10, "O 2p": 2, "the rest": 1}, "shares_of_the_lowest_empty_state_percent": {"C 2p": 53, "N 2p": 43, "O 2p": 2, "the rest": 2}}, "ground_state": {"method": "r²SCAN+rVV10", "program": "our DFT code", "energy_above_hull_meV_per_atom": 270, "magnetic_order": "none"}, "notes_on_the_results": {"notes": ["The remaining notes are on the crystal's structure and ground state.", "Its volume ends 7% smaller than in the measured structure from which it began. The calculation leaves out thermal and zero-point expansion.", "In our tests on crystals of molecules, so narrow a gap in r²SCAN+rVV10 was typically 25 to 40% narrower than HSE06's, which may itself be too narrow."]}, "run_times": {"this_property": ["Our DFT code, r²SCAN+rVV10 single point with density of states (58 atoms, 36 k-points, 378-point k-mesh for the density of states): 2.8 min on 16 vCPUs (Intel Xeon)."]}}